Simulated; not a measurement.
{"formula": "TaVO5", "space_group": "P2_1/c", "property": "point defect", "of": {"defect": "Co on Ta's site", "site": ["Ta", "4e", 0.0587, 0.2472, 0.3578]}, "method": {"name": "r²SCAN supercell at one k-point, searched from several starting structures in PBEsol, corrected for its size, and set against HSE06's band edges", "program": "VASP 6.6.1, with our DFT code for the band edges and the permittivity, our DFT code for the search for higher spins, and pydefect 0.10.1 for the correction", "known_error": "Twenty-nine levels of Ti to Cu, nearly all in tetrahedral semiconductors, were 0.2 eV from measured ones on average, but both in gaps of over 3.5 eV were 0.8 too high; formation energies were 0.5 eV off for Schottky and Frenkel pairs, nearly all in halides, and a like calculation of neutral oxygen vacancies was 0.8 eV off."}, "notes": ["Where Co has a partly filled d or f shell, its levels are less sure, since r²SCAN misplaces such a shell.", "Only the nearest neighbours are listed, so longer bonds may be left out. In such a compound of Ta and V, HSE06's gap may be too wide as well as too narrow, and the levels' depths err with it. The edges' error also passes into the formation energies of charged states, and of those with a shallow or localised carrier.", "The remaining notes are on the crystal's structure and ground state.", "In our tests on thirteen oxides of pentavalent V, the gap in r²SCAN was from 13% narrower than the measured one to 30% wider, and more often wider."], "values": {"host_band_gap_eV": 3.6, "stable_charges": null, "transition_levels": [{"charges": "+3/+2", "above_valence_band_eV": null, "below_conduction_band_eV": null}, {"charges": "+2/-1", "above_valence_band_eV": 1.23, "below_conduction_band_eV": 2.37}, {"charges": "-1/-2", "above_valence_band_eV": 1.43, "below_conduction_band_eV": 2.18}, {"charges": "-2/-3", "above_valence_band_eV": 2.87, "below_conduction_band_eV": 0.73}], "formation_energy_with_fermi_level_at_valence_band_top_eV": {"+3": null, "+2": 1.21, "-1": 4.89, "-2": 6.32, "-3": 9.19}, "formation_energy_with_fermi_level_in_mid_gap_eV": 2.72, "growth_for_these_energies": {"favours_the_defect": "most", "chemical_potentials_from_elements_at_0_K_eV": {"Co": -1.72, "Ta": -8.39}, "in_equilibrium_with": ["O₂ gas at 1000 K and 1 bar", "solid Co₃O₄ from the Materials Project", "solid CoV₂O₆ from the Materials Project"]}, "unpaired_electrons": {"+3": 5, "+2": 2, "-1": 1, "-2": 0, "-3": 3}, "capture_of_a_carrier": {"charge_before": -1, "captures": "electron", "zero_phonon_line_eV": 2.17, "relaxation_energy_eV": 0.57, "mean_phonon_energy_meV": 110, "huang_rhys_factor": null, "classical_barrier_to_nonradiative_capture_eV": null, "emission_peak_if_radiative_eV": 1.6, "emission_width_at_300_K_eV": 0.6}}, "structure": {"cell": {"a": 13.778, "b": 5.53, "c": 13.901, "beta": 120.34}, "sites": [["Ta", "4e", 0.0587, 0.2472, 0.3578], ["Ta", "4e", 0.4413, 0.7486, 0.7991], ["V", "4e", 0.1544, 0.7406, 0.562], ["V", "4e", 0.3457, 0.2424, 0.9076], ["O", "4e", 0.0054, 0.5197, 0.2604], ["O", "4e", 0.0768, 0.7452, 0.1268], ["O", "4e", 0.1194, 0.5251, 0.9724], ["O", "4e", 0.128, 0.0237, 0.9925], ["O", "4e", 0.2045, 0.248, 0.3654], ["O", "4e", 0.2953, 0.7425, 0.1611], ["O", "4e", 0.3749, 0.522, 0.3669], ["O", "4e", 0.378, 0.0234, 0.3509], ["O", "4e", 0.423, 0.2371, 0.5499], ["O", "4e", 0.4971, 0.0192, 0.757]], "relaxed_in": "r²SCAN", "starting_structure": "a calculated one from the Materials Project"}, "ground_state": {"method": "r²SCAN", "program": "our DFT code", "energy_above_hull_meV_per_atom": 0, "magnetic_order": "none"}, "notes_on_the_results": {"notes": ["Charges from +4 to −4 were calculated, in a supercell of 112 atoms whose images lie 11.1 Å apart. There, at one mean-value k-point, away from Γ, VASP relaxed 45 defect structures with PBEsol, and then, with r²SCAN, the best at each charge that the defect held. A relaxation stops, often at its first step in the second functional, once it is predicted to gain under 4 meV more in the first or 8 meV in the second, and that gain is counted. One that runs out of steps may have up to 50 meV left. The size correction (after Kumagai and Oba) uses a static permittivity of 25 to 44 by axis. Of two sites it is on the one that is lowest at a charge of −2, by 0.00 eV in PBEsol. Its other charges were started only there, and on another site its levels may differ.", "Aligned by the mean electrostatic potential, HSE06's valence-band top lies 0.67 eV below r²SCAN's, and its conduction-band bottom 0.35 eV above r²SCAN's, whose gap is 2.58 eV with the supercell's settings. These values leave out spin–orbit coupling, which hardly changes the ground state's gap. Unless it is said below, a deep level stays put while those edges move, so its depth changes by that edge's shift.", "The level (+2/−1) takes more than one electron at once, but the energy at a charge of +1 or 0 isn't settled, so a negative U isn't shown.", "At a charge of −2, it has 6 O at 1.85 to 1.89 Å, where Ta had 6 O at 1.90 to 2.05 Å. At a charge of −3, with three unpaired electrons and 87% of the atoms' spin on one Co, it has 6 O at 1.93 to 2.03 Å, where Ta had 6 O at 1.90 to 2.05 Å. At a charge of −1, with one unpaired electron and 68% of the atoms' spin on one Co, it has 6 O at 1.82 to 1.88 Å, where Ta had 6 O at 1.90 to 2.05 Å. At a charge of +2, with two unpaired electrons and 81% of the atoms' spin on one Co and two O, it has 6 O at 1.74 to 1.93 Å, where Ta had 6 O at 1.90 to 2.05 Å, and lies 0.4 Å off the site, and one O atom has moved 1.1 Å off its site, and two O have formed a bond of 1.30 Å. At a charge of +3, with five unpaired electrons and 49% of the atoms' spin on one Co, it has 5 O at 1.73 to 2.06 Å, where Ta had 6 O at 1.90 to 2.05 Å (of which 1 O is now 2.52 Å away), and lies 0.7 Å off the site, and one O atom has moved 1.6 Å off its site, and two O have formed a bond of 1.27 Å.", "Where a closed shell's last filled and first empty orbitals lay close in energy and were at least partly localised, our DFT code relaxed it in r²SCAN both without spin and as a triplet. For the charge of +2, where they lay 0.02 eV apart, the triplet was then relaxed in VASP too, and there it lies 0.87 eV lower than the closed shell, and so takes its place. No state with opposed spins and no net moment was sought.", "At a charge of −1 the defect can capture an electron from the conduction-band bottom, which frees 2.17 eV. The atoms then move, by 1.0 amu^½ Å in mass-weighted distance, and give 0.57 eV to phonons, so the emission peaks at 1.60 eV. Of that relaxation, 0.33 eV is the correction for the cell's size, mostly for the ions' polarisation beyond it. The motion and its forces are only those within the cell. By the forces that set off that motion, the phonons' mean energy is 110 meV. That makes the band 0.59 eV wide at half its height in the cold, and 0.60 eV at 300 K. The classical barrier to capture and the Huang–Rhys factor are too sensitive to the small forces that were left on the initial structure to be given. Any error in HSE06's gap passes into these energies. Stiff modes rule the phonons' mean energy, so a Huang–Rhys factor made from it would be a lower bound. This isn't the light of a transition within Co's own d or f shells, which wasn't calculated. The electron is taken from its band's edge, though by this method it first traps itself in this crystal, by 0.20 eV, which would lower the zero-phonon line by as much. In our tests in GaN, this method's emission peaks were 0.15 to 0.9 eV too low.", "This method gives each carrier all of its band edge's move from r²SCAN to HSE06, or none of it, though a carrier may really take a part. Carriers that several atoms near the defect share are given none, which may leave the calculated state too low at a charge of +3, +2, +1 and 0. Carriers in a wide orbital are given all of it, which raises the calculated state by 4.0 eV at a charge of +4, and may be too much. So the energy at a charge of +4, +3, +1 or 0 turns on that, and isn't settled. That leaves the list of stable charges and the level (+3/+2) unsettled.", "These numbers aren't settled, and are only for information. The charges that came out stable are +3, +2, −1, −2 and −3. With the Fermi level at the valence-band top, the formation energy came out at 5.97 eV at a charge of +4, 0.14 eV at +3, 2.99 eV at +1 and 3.95 eV at 0. Counted from the valence-band top, the runs put the level (+3/+2) at 1.07 eV.", "O₂ is taken as no richer than at 1000 K and 1 bar, and all else is at 0 K. With the Fermi level less than 0.54 eV below the conduction-band bottom its energy is below zero, so it would form until it had pushed the Fermi level back."]}, "run_times": {"this_property": ["Our DFT code, HSE06 single point (56 atoms, 8 k-points): 3.6 min on 32 vCPUs (AMD EPYC).", "Our DFT code, r²SCAN single point with band energies (56 atoms, 30 k-points, bands at 4 k-points): 22 s on 16 vCPUs (AMD EPYC).", "Our DFT code, r²SCAN DFPT Γ-point phonons, permittivity and Born charges with their ground state (56 atoms, 16 k-points, further k-points of its own for the field's response): 8.1 min on 16 vCPUs (AMD EPYC).", "pydefect, finite-size charge corrections, 56 runs: 2 to 6 s each on 4 vCPUs, summing to 2.7 min.", "Our DFT code, r²SCAN relaxation of a supercell's atoms, to compare its spins (112 atoms, 1 k-point, 8 steps): 20 min on 4 vCPUs (Intel Xeon).", "Our DFT code, r²SCAN relaxation of a supercell's atoms, to compare its spins (112 atoms, 1 k-point, spin-polarised, 5 steps): 9.3 min on 16 vCPUs (Intel Xeon).", "Its runs, timed or not, include those on the perfect crystal, and any on an element, but not those behind its hull of competing phases."]}}